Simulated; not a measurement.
{"formula": "WB4", "space_group": "P6_3/mmc", "property": "optical response and colour of a metal", "method": {"name": "r²SCAN", "program": "dft", "known_error": "In our tests on 21 metals, its reflectance near 633 nm missed the measured one by 4 percentage points in the median, but by 19 to 28 in copper, TiN and AuAl₂, and in an earlier test by 38 in VN."}, "notes": ["The spectrum is that of independent particles, without local fields or spin–orbit coupling. The free electrons' damping isn't calculated, but taken as 0.1 eV. The transitions between bands are smeared by 0.1 eV, and their lifetimes, which would smooth peaks and dips, are left out.", "A reflectance is a flat surface's at normal incidence, and the colour is that of its mirror reflection in daylight. They and ε are means over polarisations. The film is free-standing and has that mean ε, and the sunlight is AM1.5G. The sphere is far smaller than the wavelength, and a value for a range is a mean over photon energy.", "The lowest plasmon is taken as the first energy at which ε₁ rises through zero with an ε₂ under 2, or under 5 if that zero is sharp."], "caution": "The crystal's structure or ground state is in some doubt; see the notes after the results.", "values": {"unscreened_plasma_energy_of_free_electrons_eV": 3.32, "least_unscreened_plasma_energy_over_polarisations_eV": 2.23, "polarisation_of_plasmon_and_onset": "along c", "lowest_plasmon_eV": null, "interband_onset_eV": null, "reflectance_percent": {"450 nm": 46, "550 nm": 52, "633 nm": 54, "650 nm": 54}, "permittivity_at_633_nm": {"ε1": 3.7, "ε2": 27}, "interband_ε2": {"0.5 eV": 28, "0.75 eV": 26, "1 eV": 30, "1.25 eV": 28, "1.5 eV": 23, "2 eV": 26, "3 eV": 8.6, "5 eV": 11}, "colour_CIELAB": {"L*": 77, "a*": 0, "b*": 6, "C*": 7}, "sunlight_absorbed_by_an_opaque_piece_percent": 50, "daylight_through_a_10_nm_film_percent": 25, "width_of_hyperbolic_range_eV": 0.0, "absorption_of_a_small_sphere_in_water_um2_per_um3": {"400 to 700 nm": 12, "700 to 1350 nm": 3.4}, "mean_interband_ε2_from_800_to_2500_nm": 27}, "structure": {"cell": {"a": 2.951, "c": 10.953}, "sites": [["W", "2c", "1/3", "2/3", 0.25], ["B", "4f", "1/3", "2/3", 0.0458], ["B", "4f", "1/3", "2/3", 0.6112]], "relaxed_in": "r²SCAN", "starting_structure": "a calculated one from the Open Quantum Materials Database"}, "ground_state": {"method": "r²SCAN", "program": "dft", "energy_above_hull_meV_per_atom": 8, "magnetic_order": "none"}, "notes_on_the_results": {"notes": ["The free electrons' plasma energy is 3.32 eV (2.2 across c and 4.8 along c). The plasmon is given for light polarised along c, where the crystal conducts best. That polarisation's ε₁ first rises through zero at 0.72 eV, but with an ε₂ of 70 that is too damped to count as a plasmon. That polarisation has no plasmon up to 24 eV.", "Up to 8 eV, the mean ε₂ of the transitions between bands has a local peak of 12 at 4.8 eV. For light polarised along c, the ε₂ of the transitions between bands is already over 1 at 0.3 eV, the lowest energy that is looked at, so no onset is given.", "At 633 nm, by axis, ε is 12 + 18i across c and −12 + 45i along c. Depending on the polarisation, it reflects 46% across c and 70% along c, a contrast of 24 points.", "Between 0.5 and 5 eV, a small sphere of it in water absorbs with its most prominent peak at 3.16 eV, where its cross-section for each volume is 25 μm² per μm³ and ε is −2.4 + 6.8i for the polarisation that absorbs most. By 5 eV that cross-section has risen further, to 34. The sphere's plasmon needs ε₁ near −3.5 and a small ε₂.", "From 1.21 eV to 3.30 eV, ε₁ is negative for one polarisation and positive for another, and that is the widest of several such stretches. But to count as hyperbolic it has to be larger in size than ε₂ in both, and no such range is 0.05 eV wide. Within that stretch it comes nearest at 2.82 eV, where ε is 8.6 + 9.2i across c and −8.3 + 8.9i along c.", "The remaining notes are on the crystal's structure and ground state.", "Learned potentials relaxed some other structures of this formula and put them higher, and DFT didn't calculate them, so one may still be lower."]}, "run_times": {"this_property": ["r²SCAN single point with independent-particle optics (10 atoms, 900 k-points, 41 empty bands): 8.4 min on 4 vCPUs (AMD EPYC)."]}}